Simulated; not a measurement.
{"material": "amorphous Si₉₃Ba₇ oxynitride with 77% N", "nominal_atomic_percent": {"Ba": 2.92, "N": 44.83, "O": 13.39, "Si": 38.86}, "how_its_cells_were_made": "The learned potential PET-MAD-S 1.6 cooled 6 melts of about 100 atoms (starting temperature 3700 to 4400 K) at 82 to 96 K/ps, with its pressure corrected to DFT's, to 45% of their starting temperature, and then to 300 K in a few ps. VASP, in r²SCAN+rVV10 without spin, then relaxed each glass's atoms and volume at 0 K. Springs kept the hot anions from pairing. So fast a quench leaves more disorder than a real glass has, and the composition may really crystallise or unmix.", "cell": "Number 2 of 6. One cell's values scatter about the glass's.", "atoms_in_the_cell": {"Ba": 3, "N": 44, "O": 13, "Si": 38}, "structure": {"method": "A learned potential's quench, last relaxed in r²SCAN+rVV10 by our DFT code.", "cubic_cell_side_angstrom": 10.679, "positions_angstrom": {"Ba": [[6.67, 8.09, 0.84], [3.2, 6.62, 3.64], [0.79, 10.4, 5.53]], "N": [[1.19, 3.54, 9.82], [4.68, 2.08, 8.92], [6.49, 10.11, 5.43], [7.5, 2.38, 3.15], [1.84, 10.04, 3.07], [10.49, 2.2, 4.2], [8.75, 0.19, 7.3], [4.96, 10.3, 10.08], [6.88, 1.67, 0.35], [8.94, 0.06, 4.43], [9.77, 4.78, 4.93], [1.12, 2.14, 1.79], [4.16, 7.7, 9.05], [9.92, 3.02, 7.51], [4.71, 9.09, 7.06], [5.52, 6.48, 6.31], [9.05, 0.6, 1.81], [4.29, 6.35, 0.99], [3.22, 3.84, 0.52], [6.33, 4.9, 4.57], [7.41, 5.71, 1.22], [4.18, 1.19, 6.36], [1.75, 1.7, 7.88], [9.92, 5.82, 2.4], [9.55, 5.96, 7.03], [2.91, 10.33, 8.32], [9.56, 3.54, 2.1], [0.07, 10.32, 9.12], [2.71, 1.78, 4.11], [2.85, 8.87, 0.61], [8.59, 4.15, 10.35], [7.97, 1.99, 5.8], [5.82, 7.81, 3.7], [6.86, 10.28, 2.6], [1.21, 4.37, 7.04], [4.34, 10.12, 4.26], [3.77, 4.11, 5.79], [9.01, 8.48, 2.48], [5.71, 4.41, 10.13], [2.34, 0.95, 10.5], [3.46, 4.6, 8.48], [9.77, 1.72, 10.51], [2.86, 6.7, 6.59], [7.5, 6.52, 9.2]], "O": [[5.92, 4.0, 7.39], [10.48, 7.39, 4.55], [8.52, 9.88, 10.0], [5.33, 3.96, 2.2], [1.03, 7.67, 2.24], [9.12, 8.34, 7.87], [7.98, 7.09, 5.15], [7.65, 2.15, 8.67], [0.25, 9.79, 0.89], [4.01, 0.51, 1.83], [2.07, 6.29, 10.16], [5.26, 2.49, 4.33], [1.35, 4.21, 3.49]], "Si": [[9.82, 10.64, 0.07], [9.27, 9.81, 8.5], [3.9, 2.47, 5.18], [7.23, 5.22, 10.27], [1.3, 2.53, 3.46], [5.93, 9.48, 3.86], [6.21, 3.52, 3.5], [3.38, 7.25, 10.57], [10.11, 2.06, 1.52], [10.25, 4.44, 6.56], [3.21, 0.27, 3.29], [9.41, 6.41, 5.35], [0.86, 3.11, 8.19], [4.97, 3.83, 8.72], [1.48, 9.15, 1.72], [10.37, 4.45, 3.34], [8.63, 9.97, 2.94], [8.86, 4.9, 1.33], [2.03, 2.57, 0.39], [8.62, 1.96, 7.35], [10.19, 7.41, 2.86], [3.5, 10.48, 0.44], [8.3, 2.52, 10.14], [6.43, 6.7, 4.8], [7.9, 0.2, 5.78], [5.41, 4.78, 6.04], [8.66, 6.82, 8.15], [4.23, 9.35, 8.69], [8.84, 1.89, 4.3], [2.44, 4.72, 9.9], [3.45, 1.28, 7.88], [4.29, 7.37, 7.19], [4.7, 4.7, 0.88], [7.32, 1.15, 1.96], [4.86, 10.34, 5.89], [5.65, 1.18, 9.96], [2.75, 5.07, 6.93], [1.56, 0.38, 9.05]]}}, "density": {"method": "The volume that VASP's r²SCAN+rVV10 gave after the learned potential's quench.", "known_error": "It was 4% from the measured density (root mean square) in 45 oxide glasses and dense films.", "g_per_cm3": 3.14}, "thermal_conductivity": {"method": "Calculated by the harmonic theory of Allen and Feldman, in r²SCAN+rVV10 without spin, by our plane-wave PAW DFT code. That relaxed the cell's atoms again at its volume, to 0.003 eV/Å, and found its force constants by perturbation theory, at 500 eV and Γ. They were interpolated to 4×4×4 wavevectors, with the long-ranged forces of the Born charges. A mode's diffusivity sums its couplings to the others by the heat flux, and we gave that sum's delta function a Gaussian's standard deviation of 1.8 meV, which is four spacings of the lower half of the modes. The modes have Bose–Einstein statistics, and the structure is frozen at every temperature. Anharmonicity, the long free paths of sound waves, any electrons' heat and a film's interfaces are left out.", "known_error": "It usually reads low, and it failed its check on films. For about 55 bulk oxide glasses at room temperature, it gave a median 0.8 of the measured value, and 0.65 to 1.1 for eight in ten. About a quarter of those were measured as diffusivities, which we multiplied by our own heat capacities. For 19 oxide and nitride films the median was 0.8 too, but that range was 0.5 to 1.6, and it predicted the changes between one laboratory's films no better than assuming none. In–Zn and In–Ga–Zn oxides read 0.45 to 0.75, and no oxide of Hf or Zr could be checked. Other temperatures are nearly unchecked, and the cold values can be much lower still, as Si₃N₄'s was at 100 K.", "at_300_k_w_per_m_k": 1.12, "along_x_y_and_z_at_300_k_w_per_m_k": [1.01, 1.2, 1.16], "by_temperature_w_per_m_k": {"100 K": 0.415, "150 K": 0.667, "200 K": 0.863, "250 K": 1.01, "300 K": 1.12, "400 K": 1.27, "500 K": 1.37, "600 K": 1.43}}, "dielectric_response": {"method": "Perturbation theory in r²SCAN+rVV10 by our DFT code, on a shifted 2×2×2 mesh, with the ions' part from the harmonic modes at Γ. One soft mode can dominate that part in a cell.", "known_error": "These weren't themselves checked against measurements. In 356 oxide cells both constants were a median 2% above those of a method in VASP, whose static constant erred by about 25% against measured oxides. That one was 1.6 to 1.8 times too high for five of nine films with much La or Zr, and only 0.4 to 0.6 of the four highest measured constants, those of Nb₂O₅, SrTa₂O₆, LaLuO₃ and a bismuth borate.", "electronic_dielectric_constant": 3.62, "static_dielectric_constant": 8.95, "mean_born_charges_e": {"Ba": 2.73, "N": -2.34, "O": -1.99, "Si": 3.17}}, "run_times": ["r²SCAN+rVV10 relaxation, perturbation theory with a field and Allen–Feldman sums in our DFT code (98 atoms): 369 s on 16 vCPUs (AMD EPYC)."]}